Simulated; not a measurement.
{"series": "Er on Sc's site in different crystals", "what_changes": "the host, in order of its band gap", "about": "These values are gathered from the members' own records, and the series may have further members that aren't given here. A pair of members is compared in the methods that have both. The methods disagree on it if two put it in opposite orders, each by more than any stated margin, and it's otherwise too close to tell if one is within that margin. Signs are counted likewise. A percentage is null where the mean size is within the margin. Agreement between methods doesn't show that they're right.", "quantities": [{"quantity": "formation energy from the elements at 0 K, with the Fermi level in mid-gap, in eV", "methods_and_checks": ["The guest comes from its element at 0 K, and any atom that it replaces returns to its own, so no compound limits their chemical potentials. The Fermi level is in the middle of HSE06's gap, and each method has its own lowest charge there. The elements have r²SCAN's structures and magnetic orders in each method, but for weak moments and moves worth under 0.05 eV, and any change that r²SCAN found in a larger supercell is added in each. Unless it's noted otherwise, the r²SCAN and rev-vdW-DF2 values are VASP's, shifted by our DFT code's difference from it on single points in r²SCAN. The HSE06 value comes from the same code and supercells as its levels, with no dispersion forces. The rev-vdW-DF2 value comes from single points in VASP on r²SCAN's structures and spins, at each charge within 0.5 eV of the lowest in r²SCAN. HSE06's and rev-vdW-DF2's formation energies haven't been checked against measurements."], "members": [{"member": "Sc2O3 (Ia-3)", "note": "HSE06's value rests on elemental Sc, and a hybrid is poorly suited to a metal with partly filled d bands. The shift of VASP's values is 0.41 eV upwards. The 4f electrons of Er are held in the core, in the metal too, which may move all these values alike by some tenths of an eV. Its 4f electrons are held in the core.", "r²SCAN": 0.38, "HSE06": 0.54, "rev-vdW-DF2": 0.47}, {"member": "ScAl7N8 (Cm)", "note": "HSE06's value rests on elemental Sc, and a hybrid is poorly suited to a metal with partly filled d bands. The shift of VASP's values is 0.35 eV upwards. The 4f electrons of Er are held in the core, in the metal too, which may move all these values alike by some tenths of an eV. Its 4f electrons are held in the core.", "r²SCAN": 1.29, "HSE06": 1.48, "rev-vdW-DF2": 1.42}], "agreement": {"margin": 0.1, "all methods": {"on_each_member's_sign": {"agree": 2, "disagree": 0}, "on_each_pair's_order": {"agree": 1, "disagree": 0}}, "HSE06 against r²SCAN": {"on_each_member's_sign": {"agree": 2, "disagree": 0}, "on_each_pair's_order": {"agree": 1, "disagree": 0}, "mean_difference": 0.175, "mean_absolute_difference_as_percent_of_the_mean_size": 21.0, "mean_absolute_difference_in_changes_between_members_as_percent_of_their_mean_size": 3.3}, "rev-vdW-DF2 against r²SCAN": {"on_each_member's_sign": {"agree": 2, "disagree": 0}, "on_each_pair's_order": {"agree": 1, "disagree": 0}, "mean_difference": 0.11, "mean_absolute_difference_as_percent_of_the_mean_size": 13.2, "mean_absolute_difference_in_changes_between_members_as_percent_of_their_mean_size": 4.4}}}]}